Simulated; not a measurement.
{"molecule": "RhBr3", "what": "The cross section and rate for the ionisation of rhodium tribromide by electrons, with its polarisability, in the gas", "formula": "Br3Rh", "about": "Each species is calculated as one molecule in vacuum, in its lowest form found. Molecules are chosen to fill series, and some have never been made.", "series": ["The ions of MBr3, in the gas", "The ions of RhX3, in the gas", "The ions of RhCl₃₋ₙBrₙ, in the gas", "The ions of RhBrₙ, in the gas"], "method": {"structure": "The lowest form found of the neutral, a singlet, from starts that the learned potential OrbMol-v2 proposed. It was relaxed in ωB97X-D3(BJ), in PySCF.", "cross_section": "The binary-encounter-Bethe (BEB) model of Kim and Rudd (Phys. Rev. A 50, 3954), a formula with no fitted constant, on the binding and kinetic energies of Hartree–Fock orbitals from PySCF 2.15.1. Those are in def2-TZVP. The level with the largest share (67%) of the orbital that ωB97X-D3(BJ)'s ion lacks is moved to ωB97M-V's vertical ionisation energy, as is any that lies above that, and the others keep Hartree–Fock's energies, which are often too deep. The rates depend strongly on those levels, so they're rougher than the peak. It's the total over all the ions that a collision gives, but leaves out excitation followed by autoionisation. Orbitals of like energies are listed together. Atoms beyond Ne have that basis uncontracted, and SBKJC core potentials, after Huo and Kim (Chem. Phys. Lett. 319, 576). Ionisation from those cores is left out.", "on_G₀W₀'s_levels": "The same sum, on ωB97X-D3(BJ)'s orbitals in that basis, with their binding energies from PySCF's G₀W₀ (density-fitted, by analytic continuation), and with no level moved. Each estimates a band of the photoelectron spectrum, without spin–orbit coupling, though beyond about 20 eV a real band often breaks up into satellites. Levels that DFT puts deeper than 40 eV only keep DFT's energies, and are marked so. A level's make-up is Löwdin's, in the free atoms' orbitals.", "dipole_and_polarisability": "ωB97M-V without its VV10 term, in PySCF, with all electrons in x2c-TZVPPall and diffuse functions. The polarisability is the electronic part alone, from the dipole in small static fields."}, "checks_against_measurements": ["On 1 measured peak cross section of a transition metal's compound, BEB on Hartree–Fock's levels is off by 0.30 Å² (2.0%), but that is too few to judge. BEB on G₀W₀'s levels is off by 9.7%.", "The rates, and the cross sections away from the peak, aren't checked.", "On 23 measured first photoelectron bands of transition metals' compounds (mostly closed shells), G₀W₀ is off by a mean of 0.25 eV (2.6%) and at most 0.7 eV, which passes the limit of 5% that was set beforehand. Their deeper levels aren't checked.", "On 16 measured polarisabilities (of hydrides, halides, three metallocenes and OsO4), ωB97M-V is off by a mean of 0.31 Å³ (3.6%), which passes the limit of 6% that was set beforehand, as do its trends. It had no case like this one, so this counts as unchecked."], "doubts": ["Some of these results are doubtful; see the notes after them."], "vertical_ionisation_energy_eV": {"ωB97M-V": 9.64, "PBE0-D3(BJ)": 9.31, "r²SCAN-D4": 9.05, "B2GP-PLYP-D3(BJ)": 9.91, "CCSD(T)": 9.39}, "Hartree–Fock_orbitals_[binding_eV,kinetic_eV,electrons]": [[11.0, 19.4, 2], [11.0, 29.0, 4, "moved to the ionisation energy"], [11.6, 29.8, 2], [11.8, 21.1, 4], [13.3, 19.4, 2], [13.9, 35.0, 4], [15.9, 64.2, 2], [16.5, 65.9, 4], [27.9, 15.0, 4], [28.3, 13.4, 2], [67.9, 65.3, 6], [105.5, 43.4, 2]], "BEB_cross_section_Å²": {"10 eV": 0.109, "12 eV": 0.954, "15 eV": 3.44, "20 eV": 7.5, "30 eV": 12.4, "50 eV": 16.0, "70 eV": 16.4, "100 eV": 15.6, "200 eV": 12.1, "500 eV": 7.0, "1000 eV": 4.22}, "its_peak": {"eV": 66, "Å²": 16.4}, "BEB_rate_coefficient_for_Maxwellian_electrons_m³_per_s": {"kT = 2 eV": {"value": 5.5e-16, "with_the_methods'_highest_and_lowest_ionisation_energies": [5e-16, 7e-16]}, "kT = 3 eV": {"value": 4.4e-15, "with_the_methods'_highest_and_lowest_ionisation_energies": [4.1e-15, 5.1e-15]}, "kT = 5 eV": {"value": 2.7e-14, "with_the_methods'_highest_and_lowest_ionisation_energies": [2.6e-14, 2.9e-14]}, "kT = 10 eV": {"value": 1.3e-13, "with_the_methods'_highest_and_lowest_ionisation_energies": [1.3e-13, 1.4e-13]}}, "on_G₀W₀'s_levels": {"G₀W₀_levels_[binding_eV,kinetic_eV,electrons,make-up]": [[9.7, 43.0, 4, "69% Br 4p, 31% Rh 4d"], [9.9, 46.2, 2, "56% Br 4p, 40% Rh 4d"], [10.4, 19.7, 2, "100% Br 4p"], [11.0, 21.3, 4, "93% Br 4p"], [12.5, 21.6, 2, "84% Br 4p"], [12.9, 40.4, 4, "54% Br 4p, 43% Rh 4d"], [12.9, 42.8, 2, "51% Rh 4d, 46% Br 4p"], [13.1, 48.3, 4, "63% Rh 4d, 36% Br 4p"], [24.0, 15.3, 4, "95% Br 4s"], [24.3, 13.7, 2, "87% Br 4s"], [58.9, 65.4, 6, "99% Rh 4p", "DFT's"], [92.3, 43.9, 2, "99% Rh 4s", "DFT's"]], "BEB_cross_section_Å²": {"10 eV": 0.0897, "12 eV": 1.3, "15 eV": 4.34, "20 eV": 8.89, "30 eV": 14.3, "50 eV": 18.2, "70 eV": 18.6, "100 eV": 17.7, "200 eV": 13.7, "500 eV": 7.88, "1000 eV": 4.73}, "its_peak": {"eV": 66, "Å²": 18.6}, "BEB_rate_coefficient_for_Maxwellian_electrons_m³_per_s": {"kT = 2 eV": 6.9e-16, "kT = 3 eV": 5.4e-15, "kT = 5 eV": 3.2e-14, "kT = 10 eV": 1.5e-13}, "agreement": "Its first level, at 9.66 eV, is 1% below ωB97M-V's vertical ionisation energy without its spin–orbit shift. Its peak is 13% above that on Hartree–Fock's levels, and its rate at kT = 3 eV is 23% above theirs."}, "in_ωB97M-V": {"dipole_moment_D": 2.05, "mean_polarisability_Å³": 15.9}, "atoms_in_ωB97X-D3(BJ)_Å": "Rh 0.000 0.000 0.000; Br 0.284 -0.761 -2.139; Br 2.127 0.669 0.513; Br -0.136 -1.969 1.157", "notes_on_the_results": {"doubts": ["The methods disagree on the spin of RhBr3: the triplet is lower in PBE0-D3(BJ) and r²SCAN-D4, by up to 0.19 eV. The relaxed RhBr3 is taken as the singlet in every method.", "The methods disagree on the spin of RhBr3: the quintet is lower in r²SCAN-D4, by up to 0.06 eV. The relaxed RhBr3 is taken as the singlet in every method.", "In the reference determinant of B2GP-PLYP-D3(BJ), RhBr3⁺ at the neutral's structure is a mixture of spins (⟨S²⟩ is 1.26, against 0.75 for a pure doublet), which makes B2GP-PLYP-D3(BJ) less sure.", "In B2GP-PLYP-D3(BJ), RhBr3⁺ at the neutral's structure slid away from the electronic state that it started in."]}, "run_times": ["ωB97X-D3(BJ) relaxations of a neutral species, with its vibrations, and its single points in four functionals and with spin–orbit coupling, and its ions at that structure, its Hartree–Fock orbitals and its dipole in small fields, in PySCF (4 atoms): 1,578 s on 8 vCPUs (AMD EPYC).", "ωB97X-D3(BJ) single points of a neutral and its cation, with the neutral's Hartree–Fock orbitals and G0W0 levels, in PySCF (4 atoms): 81 s on 4 vCPUs (AMD EPYC)."]}